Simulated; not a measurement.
{"formula": "Cs2HfF6", "space_group": "P-3m1", "property": "the optical frequencies, with the atoms that move in each", "method": {"name": "lattice dynamics at Γ, starting from the crystal as relaxed in revPBE", "program": "our DFT code", "run_in": "revPBE", "as_run": ["Our DFT code calculated the vibrations at Γ by perturbation theory in revPBE, for the relaxed crystal."], "in_general": "The harmonic frequencies at the zone centre of the primitive cell are calculated in the ground state's own method and magnetic order, for a metal or an insulator. They leave out the longitudinal shift, anharmonicity and the rest of the zone, so they can't show that a crystal is stable. Against 15 or more crystals' measurements, r²SCAN's and HSE06's highest frequency was typically 2 or 3% off, more if soft. Our DFT code gives the force constants, or VASP the forces on displaced atoms, from which our own scripts take them. The scripts impose the crystal's symmetry and the acoustic sum rule, and find the modes."}, "notes": ["Our DFT code calculated the vibrations at Γ by perturbation theory in revPBE, for the relaxed crystal."], "values": {"lowest_optical_vibration_at_Γ_in_cm⁻¹": 22, "highest_vibration_at_Γ_without_the_longitudinal_shift_in_cm⁻¹": 542}, "structure": {"cell": {"a": 6.677, "c": 5.458}, "sites": [["Cs", "2d", "1/3", "2/3", 0.3044], ["Hf", "1a", 0, 0, 0], ["F", "6i", 0.1461, 0.8539, 0.7922]], "relaxed_in": "revPBE", "starting_structure": "a measured one from the Crystallography Open Database"}, "notes_on_the_results": {"notes": ["Optical vibrations at Γ in cm⁻¹, each with the element that has the largest share of its kinetic energy: 22 (52% Cs), 24 (100% F), 34 (100% Cs), 45 (×2, 52% Cs), 46 (×2, 76% F), 51 (×2, 76% Cs), 123 (×2, 100% F), 132 (100% F), 173 (74% F), 195 (×2, 72% F), 226 (×2, 100% F), 236 (100% F), 430 (85% F), 432 (×2, 83% F), 438 (×2, 100% F), 542 (100% F). In a polar crystal these are the transverse frequencies.", "Each element's frequency in cm⁻¹, if one of its atoms moved in every primitive cell, all in step, with the other atoms held, as a root mean square over sites and directions: Cs 39, Hf 200 and F 282. The root mean square of all the frequencies at Γ, with the three acoustic ones as zero, is 241 cm⁻¹."]}, "run_times": {"this_calculation": ["Our DFT code, revPBE DFPT Γ-point phonons with their ground state (9 atoms, 60 k-points): 39 s on 4 vCPUs (AMD EPYC)."]}}